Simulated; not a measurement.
{"what": "Decomposition of CoCp2 in the gas", "formula": "CoC10H10", "abbreviations": {"Cp": "cyclopentadienyl, C5H5"}, "about": "The first step by which one uncharged molecule falls into two, in the gas, which competes with atomic layer deposition. Routes of several steps, chains of radicals, reactions between molecules and those on surfaces weren't searched, and any of them can be far faster. The molecule is a precursor, a co-reactant or a possible by-product of a cycle that deposits a conductor, and may never have been made. Formulas show which atoms are joined, and no multiple bonds.", "method": {"program": "The DFT code, in Gaussian basis sets, with all electrons and scalar relativity (X2C), but for the values that are marked as in plane waves.", "search": "The learned potential OrbMol-v2 searched each species' shapes, conformers and spins. It also ranked the breaking of every bond outside a ring, and the usual eliminations, in which an atom or group moves through a ring of up to six to another that then leaves. It sought the saddles of up to six with low products. DFT followed the loss of each ligand from a metal, and what the potential found likeliest of the rest. Retro-ene steps, those that break two bonds of a ring, and most within one alkyl group weren't searched.", "structures": "The lowest few forms of each low spin, and the saddles, were relaxed in PBE0-D3(BJ), which also gave the harmonic vibrations. That used x2c-TZVPPall on C and H, and the energies' basis on other atoms.", "energies": "Single points on those structures, each with a search for lower electronic states, in x2c-TZVPPall (quadruple zeta from K on) with added diffuse functions, and with no counterpoise correction. Open shells are unrestricted, and so is a singlet where that lowers it. Each species has the spin that is lowest in ωB97M-V, which is the main method, and a saddle has the molecule's. ωB97M(2) is a double hybrid, which can fail badly for a partly filled d shell.", "CCSD(T)": "On restricted Hartree–Fock orbitals, in x2c-TZVPPall, plus MP2's change on going to x2c-QZVPPall with added diffuse functions. Hf to Hg instead have cc-pwCVTZ-PP and cc-pwCVQZ-PP, with core potentials. The valence is correlated, with any shells just under it. It isn't extrapolated to a complete basis.", "plane_waves": "Four functionals that are used on metals' surfaces are shown for comparison, and enter no rate. They are PAW single points on the same structures and spins, with 10 Å or more between periodic images, and cutoffs centred on 510 or 570 eV. RPBE has no dispersion, and optB88-vdW is close kin to rev-vdW-DF2, so their agreement shows little.", "thermal_terms": "An ideal gas of rigid rotors with unscaled harmonic vibrations, in one conformer. The entropy of modes under about 100 cm⁻¹ is damped by Grimme's formula. All the methods share these terms, and the spin–orbit shift.", "charges_and_bond_orders": "Intrinsic charges come from the DFT code's own form of intrinsic atomic orbitals, and bond orders are Wiberg–Mayer indices in similar orbitals.", "rates": "A channel with a saddle has transition-state theory's rate, with no tunnelling. One without is a rough ceiling, as no path was calculated: the equilibrium constant, times the rate at which its products would rejoin at every collision of hard spheres 5 Å across. That ceiling and kT/h cap every channel. A barrier to rejoining, a change of spin or the need to line up can make the real rate lower by powers of ten. Each is then slowed to 100 Pa of N2 by Lindemann and Hinshelwood's formula, with strong collisions and harmonic states. They're forward rates alone, and an error of 10 kJ/mol changes one 8-fold at 300 °C. The shared entropies' error can be tenfold too, and isn't in the spread."}, "check_against_measurements": "On 30 measured transition metals' bond enthalpies (nearly all to F, Cl or methyl, and none of them to Zr or Hf), ωB97M-V is off by a mean of 18 kJ/mol (4.8%), and passes the marks that were set beforehand. A check on 9 measured activation energies (of β-hydride elimination from alkyls of B, Al and Ga, and of the decay of SiH4, Si2H6 and GeH4) missed its marks, as only 5 gave a saddle in PBE0. With ωB97M-V added for such saddles, 9 of the same cases give one, and ωB97M-V is off by a mean of 10 kJ/mol (6.3%), and most on Si2H6, whose saddle lies under its products. Its changes between like molecules are 83% off, and too few are clear for a verdict. Those had too few cases like this molecule's fastest channel to check it. Against 5 measured rates of silanes' and aluminium alkyls' eliminations at high pressure, the rates were off by a mean factor of 18.1 in ωB97M-V, 19.8 in PBE0-D3(BJ) and 86.0 in r²SCAN-D4. As free-energy barriers, in ωB97M-V, 8 differences between them of over 0.2 eV (0.68 on average) were 29% off, and 100% had the right sign. So ωB97M-V missed our pass mark (tenfold, with differences under 50% off and 85% right in sign). No transition metal's rate was checked, nor the slowing at low pressure.", "searched": {"starts_of_the_molecule": 74, "channels_ranked_by_the_learned_potential": 5, "saddles_sought": 1, "saddles_that_it_found": 1}, "doubts": ["Some of these results are doubtful; see the notes after them."], "channels": [{"reaction": "CoCp2 → CoCp + Cp", "how": "a ligand leaves the metal", "products_less_the_molecule": {"enthalpy_at_298_K_kJ_per_mol": {"ωB97M-V": 347.8, "PBE0-D3(BJ)": 346.0, "r²SCAN-D4": 388.5, "ωB97M(2)": 456.7, "CCSD(T)": 419.3}, "agreement": "They agree on its sign, and span 111 kJ/mol, or 32% of ωB97M-V's.", "the_same_in_plane_waves": {"rev-vdW-DF2": 402.2, "r²SCAN+rVV10": 394.6, "optB88-vdW": 391.9, "RPBE": 334.7}, "spin–orbit_shift_within_those_kJ_per_mol (only degenerate radicals' and atoms' first-order lowering)": 2.1, "PBE0-D3(BJ)_entropy_at_298_K_and_1_bar_J_per_mol_K": 197}, "ceiling_on_the_forward_rate_at_300_°C": {"log10_per_s_in_100_Pa_of_N2": {"ωB97M-V": -11.6, "PBE0-D3(BJ)": -11.4, "r²SCAN-D4": -15.3, "ωB97M(2)": -21.5, "CCSD(T)": -18.1}, "in_ωB97M-V": {"at_high_pressure": {"log10_per_s": -11.6, "Arrhenius_energy_kJ_per_mol": 347, "log10_of_the_prefactor_per_s": 20.0}, "log10_of_the_share_of_10_Pa_of_this_reactant_that_this_step_alone_would_split_at_equilibrium": -8.6}}}, {"reaction": "CoCp2 → Co + [CH]1[CH][CH][CH]([CH]2[CH][CH][CH][CH]2)[CH]1", "how": "C moves from Co to C, in a form in which a ligand has partly or wholly let go of the metal", "products_less_the_molecule": {"enthalpy_at_298_K_kJ_per_mol": {"ωB97M-V": 382.0, "PBE0-D3(BJ)": 397.5, "r²SCAN-D4": 486.9, "ωB97M(2)": 546.9, "CCSD(T)": 465.8}, "agreement": "They agree on its sign, and span 165 kJ/mol, or 43% of ωB97M-V's.", "the_same_in_plane_waves": {"rev-vdW-DF2": 504.4, "r²SCAN+rVV10": 495.5, "optB88-vdW": 481.6, "RPBE": 438.4}, "spin–orbit_shift_within_those_kJ_per_mol (only degenerate radicals' and atoms' first-order lowering)": -7.4, "PBE0-D3(BJ)_entropy_at_298_K_and_1_bar_J_per_mol_K": 154}, "spin": "Reaching the products' lowest spins needs a change of spin, whose crossing wasn't calculated.", "saddle": {"notes": "It's the lowest of 16 tries with the learned potential, refined in PBE0-D3(BJ). Only the potential's own saddle, which lies close by, was followed downhill to both sides. At the saddle these bonds of the molecule are already open: Co–C (3.16 Å). So it may join an isomer of the molecule to a complex of the products. The opening's own barrier wasn't calculated, which makes the rate a ceiling for this route, and another molecule's saddle may be of another kind. In ωB97M-V's enthalpy it lies below the separate products.", "over_the_molecule": {"enthalpy_at_298_K_kJ_per_mol": {"ωB97M-V": 294.6, "PBE0-D3(BJ)": 271.8, "r²SCAN-D4": 268.1, "ωB97M(2)": 316.9, "CCSD(T)": 287.6}, "agreement": "They agree on its sign, and span 49 kJ/mol, or 17% of ωB97M-V's.", "the_same_in_plane_waves": {"rev-vdW-DF2": 253.4, "r²SCAN+rVV10": 268.4, "optB88-vdW": 250.6, "RPBE": 256.5}, "spin–orbit_shift_within_those_kJ_per_mol (only degenerate radicals' and atoms' first-order lowering)": 2.1, "PBE0-D3(BJ)_entropy_at_298_K_and_1_bar_J_per_mol_K": -2}, "in_PBE0-D3(BJ)": {"imaginary_wavenumber_cm⁻¹": 504, "breaking": [{"bond": "Co–C", "length_Å": 2.266, "PBE0_order": 0.1}, {"bond": "Co–C", "length_Å": 2.595, "PBE0_order": 0.08}], "forming": [{"bond": "C–C", "length_Å": 1.948, "PBE0_order": 0.56}], "atoms_Å": "Co 0.000 0.000 0.000; C -2.320 -0.431 -2.100; H -3.383 -0.621 -2.139; C -1.323 -1.418 -1.724; H -1.417 -2.457 -2.018; C -0.016 -0.741 -1.838; H 0.908 -1.247 -2.085; C -0.288 0.636 -1.964; H 0.444 1.387 -2.236; C -1.722 0.787 -2.157; H -2.223 1.736 -2.289; C -1.540 -1.650 0.198; H -2.277 -2.438 0.055; C -0.184 -1.946 0.727; H 0.418 -2.790 0.423; C 0.126 -1.052 1.766; H 1.024 -1.063 2.365; C -0.944 -0.110 1.855; H -1.005 0.717 2.548; C -1.925 -0.442 0.906; H -2.854 0.086 0.756"}}, "ceiling_on_the_forward_rate_at_300_°C": {"log10_per_s_in_100_Pa_of_N2": {"ωB97M-V": -17.0, "PBE0-D3(BJ)": -18.4, "r²SCAN-D4": -26.6, "ωB97M(2)": -32.0, "CCSD(T)": -24.6}, "in_ωB97M-V": {"at_high_pressure": {"log10_per_s": -17.0, "Arrhenius_energy_kJ_per_mol": 379, "log10_of_the_prefactor_per_s": 17.5}, "log10_of_the_share_of_10_Pa_of_this_reactant_that_this_step_alone_would_split_at_equilibrium": -11.4}}}], "these_channels_together": {"conditions": "10 Pa of the vapour in 100 Pa of N2. In ωB97M-V at 300 °C the fastest is CoCp2 → CoCp + Cp, which has only a ceiling. It's for single molecules, with no oligomer counted.", "fastest_of_them_at_300_°C": "the same in every method", "log10_of_the_ceiling_on_the_forward_rate_per_s": {"100 °C": {"ωB97M-V": -28.5, "PBE0-D3(BJ)": -28.3, "r²SCAN-D4": -34.2, "ωB97M(2)": -43.8, "CCSD(T)": -38.6}, "200 °C": {"ωB97M-V": -18.3, "PBE0-D3(BJ)": -18.1, "r²SCAN-D4": -22.7, "ωB97M(2)": -30.3, "CCSD(T)": -26.2}, "300 °C": {"ωB97M-V": -11.6, "PBE0-D3(BJ)": -11.4, "r²SCAN-D4": -15.3, "ωB97M(2)": -21.5, "CCSD(T)": -18.1}, "400 °C": {"ωB97M-V": -6.9, "PBE0-D3(BJ)": -6.7, "r²SCAN-D4": -10.0, "ωB97M(2)": -15.3, "CCSD(T)": -12.4}}, "spread_across_methods_in_powers_of_ten": {"100 °C": 15.5, "200 °C": 12.2, "300 °C": 10.1, "400 °C": 8.6}, "°C_at_which_the_ceiling_on_the_forward_rate_reaches_0.01_per_s": {"ωB97M-V": 550, "PBE0-D3(BJ)": 545, "r²SCAN-D4": 645, "ωB97M(2)": "over 800", "CCSD(T)": 720}, "°C_at_which_CoCp2 → CoCp + Cp_alone_would_split_1%_of_10_Pa_of_its_reactant_at_equilibrium": {"ωB97M-V": 715, "PBE0-D3(BJ)": 710, "r²SCAN-D4": "over 800", "ωB97M(2)": "over 800", "CCSD(T)": "over 800"}}, "species": [{"species": "CoCp2", "spin_in_ωB97M-V": "doublet", "spins_relaxed_in_DFT": ["doublet", "quartet"], "other_low_spins'_electronic_energies_over_it_kJ_per_mol": {"quartet": {"ωB97M-V": 11.2, "PBE0-D3(BJ)": 14.5, "r²SCAN-D4": 54.7, "ωB97M(2)": 133.3}}, "in_PBE0-D3(BJ)": {"ligands": [{"ligand": "Cp", "count": 2, "distances_Å": {"Co–C": [2.073, 2.074, 2.118, 2.119, 2.133]}, "summed_bond_order": 1.22, "intrinsic_charge_e": -0.47}], "centre's_charge_e": {"intrinsic": 0.94, "Bader": 0.75}, "dipole_moment_D": 0.0, "highest_filled_level_eV": -4.39, "orbital_gap_eV": 3.19, "zero_point_energy_kJ_per_mol": 439.1, "entropy_at_298_K_J_per_mol_K": 394, "atoms_Å": "Co 0.000 0.000 0.000; C -1.127 0.211 -1.799; H -2.183 0.002 -1.868; C -0.077 -0.724 -1.940; H -0.188 -1.768 -2.187; C 1.171 -0.041 -1.766; H 2.149 -0.490 -1.827; C 0.885 1.287 -1.431; H 1.602 2.055 -1.186; C -0.540 1.432 -1.399; H -1.071 2.340 -1.156; C -0.894 -1.280 1.431; H -1.618 -2.041 1.187; C 0.530 -1.438 1.395; H 1.052 -2.350 1.147; C 1.129 -0.223 1.796; H 2.186 -0.023 1.864; C 0.088 0.721 1.942; H 0.209 1.764 2.191; C -1.166 0.050 1.768; H -2.140 0.508 1.832"}}, {"species": "CoCp", "spin_in_ωB97M-V": "triplet", "spins_relaxed_in_DFT": ["triplet", "quintet"], "other_low_spins'_electronic_energies_over_it_kJ_per_mol": {"quintet": {"ωB97M-V": 29.0, "PBE0-D3(BJ)": 12.0, "r²SCAN-D4": 13.9, "ωB97M(2)": 54.6}}, "in_PBE0-D3(BJ)": {"ligands": [{"ligand": "Cp", "count": 1, "distances_Å": {"Co–C": [2.081, 2.081, 2.082, 2.082, 2.083]}, "summed_bond_order": 1.25, "intrinsic_charge_e": -0.81}], "centre's_charge_e": {"intrinsic": 0.81, "Bader": 0.59}, "atoms_Å": "Co 0.000 0.000 0.000; C -0.131 -0.086 -2.076; H -0.744 -0.748 -2.668; C -0.503 1.212 -1.616; H -1.446 1.703 -1.797; C 0.610 1.766 -0.917; H 0.656 2.751 -0.476; C 1.669 0.812 -0.945; H 2.657 0.947 -0.532; C 1.211 -0.333 -1.661; H 1.791 -1.216 -1.884"}}, {"species": "Cp", "spin_in_ωB97M-V": "doublet", "in_PBE0-D3(BJ)": {"bond_lengths_Å": {"C–H": [1.08], "C–C": [1.36, 1.37, 1.42, 1.44, 1.47]}, "atoms_Å": "C 0.000 0.000 0.000; H 0.212 0.166 -1.048; C 0.111 0.969 1.029; H 0.420 1.994 0.902; C -0.247 0.355 2.200; H -0.275 0.806 3.182; C -0.596 -1.044 1.906; H -0.916 -1.769 2.640; C -0.442 -1.245 0.572; H -0.614 -2.160 0.027"}}, {"species": "Co", "spin_in_ωB97M-V": "quartet", "spins_relaxed_in_DFT": ["doublet", "quartet"], "other_low_spins'_electronic_energies_over_it_kJ_per_mol": {"broken-symmetry doublet": {"ωB97M-V": 61.5, "PBE0-D3(BJ)": 53.2, "r²SCAN-D4": 45.7, "ωB97M(2)": 50.2}}}, {"species": "[CH]1[CH][CH][CH]([CH]2[CH][CH][CH][CH]2)[CH]1", "spin_in_ωB97M-V": "singlet", "in_PBE0-D3(BJ)": {"bond_lengths_Å": {"C–H": [1.08, 1.1], "C–C": [1.34, 1.46, 1.5, 1.54]}, "atoms_Å": "C 0.000 0.000 0.000; H -0.597 -0.902 -0.020; C 0.716 0.496 1.173; H 0.730 0.007 2.138; C 1.342 1.639 0.856; H 1.954 2.247 1.507; C 1.090 1.959 -0.584; H 2.043 1.886 -1.131; C 0.522 3.366 -0.836; H 1.226 4.089 -0.396; C -0.837 3.599 -0.252; H -1.075 3.421 0.787; C -1.663 4.040 -1.210; H -2.706 4.299 -1.085; C -0.936 4.110 -2.476; H -1.364 4.437 -3.414; C 0.328 3.710 -2.280; H 1.114 3.650 -3.021; C 0.195 0.843 -1.024; H -0.215 0.767 -2.021"}}], "relaxed_again_in_plane_waves": {"method": "From the same search, relaxed in rev-vdW-DF2 with the spin held, and with vibrations by finite differences. Its entropy is harmonic, at 1 bar, with softer modes raised to 50 cm⁻¹.", "species": [{"species": "CoCp2", "in_rev-vdW-DF2": {"spin": "doublet", "entropy_at_298_K_J_per_mol_K": 404, "wavenumbers_cm⁻¹_(imaginary_as_negative)": "-16 31 138 143 208 279 317 332 385 405 568 571 578 726 755 756 761 774 806 811 812 826 833 858 863 868 875 970 975 998 1000 1020 1032 1034 1040 1106 1107 1239 1240 1298 1328 1335 1349 1390 1392 1422 1424 3125 3126 3126 3127 3138 3138 3147 3148 3155 3155"}}]}, "notes_on_the_results": {"doubts": ["ωB97M-V's energy of CoCp2 → CoCp + Cp is 71 kJ/mol below CCSD(T)'s 435 (both electronic), so the main value is unsure.", "The energy of CoCp2 → CoCp + Cp by ωB97M(2) lies 68 kJ/mol outside the other functionals' 361 to 404 (all electronic). Either side may be wrong.", "ωB97M-V's energy of CoCp2 → Co + [CH]1[CH][CH][CH]([CH]2[CH][CH][CH][CH]2)[CH]1 is 84 kJ/mol below CCSD(T)'s 472 (both electronic), so the main value is unsure.", "The energy of CoCp2 → Co + [CH]1[CH][CH][CH]([CH]2[CH][CH][CH][CH]2)[CH]1 by ωB97M(2) lies 60 kJ/mol outside the other functionals' 388 to 493 (all electronic). Either side may be wrong.", "In ωB97M-V, the saddle of CoCp2 → Co + [CH]1[CH][CH][CH]([CH]2[CH][CH][CH][CH]2)[CH]1 is a mixture of spins (⟨S²⟩ is 1.06, against 0.75 for a pure doublet), and its energy isn't corrected for that.", "CCSD(T) is unsure for the saddle of CoCp2 → Co + [CH]1[CH][CH][CH]([CH]2[CH][CH][CH][CH]2)[CH]1, whose T1 diagnostic is 0.060.", "CCSD(T) is unsure for CoCp2, whose T1 diagnostic is 0.043.", "In ωB97M-V the quartet of CoCp2 is only 11 kJ/mol higher, which is too little to be sure of its spin.", "CCSD(T) is unsure for CoCp, whose T1 diagnostic is 0.041."]}, "run_times": ["search over shapes, conformers and spins, with the learned potential OrbMol-v2, 4 runs (10 to 21 atoms): 21 to 181 s each on 4 vCPUs (AMD EPYC, Intel Xeon).", "rev-vdW-DF2 relaxations and vibrations in plane waves, in the DFT code, 2 runs (21 atoms): 1,950 to 3,418 s each on 8 vCPUs (AMD EPYC).", "single points in four functionals in plane waves, in the DFT code, 8 runs (1 to 21 atoms): 75 to 499 s each on 8 vCPUs (AMD EPYC).", "PBE0-D3(BJ) relaxations and vibrations, in the DFT code, 2 runs (20 to 21 atoms): 77 to 967 s each on 8 vCPUs (AMD EPYC).", "single points in four functionals, with PBE0's charges and bond orders, in the DFT code, 4 runs (20 to 21 atoms): 71 to 564 s each on 8 vCPUs (AMD EPYC).", "survey of the ways to fall apart, with the learned potential OrbMol-v2 (21 atoms): 68 s on 4 vCPUs (AMD EPYC).", "CCSD(T) in a triple-zeta basis, and MP2 in a quadruple-zeta one, in the DFT code, 2 runs (21 atoms): 130 to 179 s each on one H200.", "PBE0-D3(BJ) relaxations and vibrations, in the DFT code, 3 runs (1 to 11 atoms): 33 to 395 s each on 4 vCPUs (AMD EPYC).", "single points in four functionals, with PBE0's charges and bond orders, in the DFT code, 5 runs (1 to 11 atoms): 36 to 369 s each on 4 vCPUs (AMD EPYC).", "CCSD(T) in a triple-zeta basis, and MP2 in a quadruple-zeta one, in the DFT code, 2 runs (11 to 20 atoms): 385 to 847 s each on 16 vCPUs (AMD EPYC).", "CCSD(T) in a triple-zeta basis, and MP2 in a quadruple-zeta one, in the DFT code (10 atoms): 84 s on 8 vCPUs (AMD EPYC).", "search for a saddle point, with the learned potential OrbMol-v2 (21 atoms): 482 s on 4 vCPUs (AMD EPYC).", "CCSD(T) in a triple-zeta basis, and MP2 in a quadruple-zeta one, in the DFT code (1 atoms): 12 s on 4 vCPUs (AMD EPYC).", "PBE0-D3(BJ) saddle search and vibrations, in the DFT code (21 atoms): 709 s on 8 vCPUs (AMD EPYC)."]}